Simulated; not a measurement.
{"formula": "BaZn2Si2O7", "space_group": "Cmcm", "property": "second-order optical susceptibility", "method": {"name": "the symmetry of the structure as r²SCAN relaxed it, within 0.03 Å", "program": "dft", "known_error": "It is exact for that structure, but the relaxation can lose a weak distortion, and can't find one that the starting structure's symmetry forbids."}, "notes": ["The remaining notes are on the crystal's structure and ground state.", "The gap in r²SCAN is typically 20 to 30% too narrow, by our tests."], "values": {"powder_d_pm_per_V": 0.0, "largest_d_with_pump_and_harmonic_polarised_alike_pm_per_V": 0.0}, "structure": {"cell": {"a": 12.96, "b": 7.838, "c": 6.625}, "sites": [["Ba", "4c", 0, 0.2335, 0.25], ["Zn", "8e", 0.2747, 0, 0], ["Si", "8g", 0.1187, 0.7962, 0.25], ["O", "4c", 0, 0.881, 0.25], ["O", "8g", 0.1929, 0.9663, 0.25], ["O", "16h", 0.1317, 0.3104, 0.5445]], "relaxed_in": "r²SCAN", "starting_structure": "a calculated one from the Materials Project"}, "ground_state": {"method": "r²SCAN", "program": "dft", "energy_above_hull_meV_per_atom": 0, "magnetic_order": "none"}, "notes_on_the_results": {"notes": ["It is zero, since the crystal has an inversion centre.", "The remaining notes are on the crystal's structure and ground state.", "The crystal's relaxation began in space group Cmc2_1 with 24 atoms in the primitive cell, and ended within 0.03 Å of the higher symmetry of space group Cmcm."]}}